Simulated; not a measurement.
{"material": "amorphous SiO₂/largely crystalline HfO₂ with an oxide layer of 75% Li and 25% Na", "family": "dipole layers between amorphous silica and largely crystalline hafnia", "design": {"dopant": "Li", "codopant": "Na", "share": 25}, "added_cations_1e14_per_cm2": {"Li": 5.44, "Na": 1.81}, "method": "Learned potentials made this structure. NEP89 quenched the two films, and PET-MAD relaxed them, and then, with every mass set to 25 u, melted the middle of the stack at 5000 K, held it at 3200 K for 4.5 ps, cooled it to 1400 K in 9 ps and then to 100 K, and relaxed it. r²SCAN at 500 eV (PAW, Γ point, dipole correction) then relaxed it for up to 12 steps, towards 0.12 eV/Å. Atoms tagged 0 stayed where the potentials put them, and those tagged 2 moved as one body. The undoped stacks' and crystalline oxides' values were calculated beforehand in the DFT code, with the same PAW files. A threshold shift is the vacuum step of a blank, which is the same stack with a layer of HfO₂, less this stack's.", "check_against_measurements": "This method missed its check: for six elements, differences between mean shifts were 0.32 V off, where 0.25 was allowed and predicting no change gives 0.44. That supports a large change's direction, and not its size. The other quantities are unchecked. No measured shift was compared for Li. No measured shift was compared for Na.", "limits": "There is no silicon channel, gate metal or fixed charge, and the layer was put at the interface by hand. The potentials have no explicit long-range electrostatics. PET-MAD's energies favour large dipoles more than r²SCAN's do, so it probably exaggerates differences between layers. The slab's free faces can set its gap. The melt's height is fixed by an assumed volume for each oxide, which the added thickness mostly repeats.", "note": "This is one small glass. Its step scatters from glass to glass by 0.6 to 1.2 V, depending on the layer, so only the mean of many is a prediction. A state's shares are as the DFT code divides it among the atoms, and another division would give other shares.", "zero_of_the_shifts": "The blank only adds HfO₂ to HfO₂, which should shift nothing, yet its vacuum step lies 0.26 ± 0.05 V from that of the stack with no layer, for an unknown cause. So the zero of these shifts is unsure by about that much, and those from the blank were mostly more negative than the measured ones.", "threshold_shift_of_all_cells_V": {"mean": -1.028, "standard_error": 0.078, "cells": 127, "mean_from_the_stack_with_no_layer": -0.762}, "r2SCAN": {"vacuum_step_hafnia_less_silica_eV": -0.372, "slab_gap_eV": 4.022, "highest_filled_state_shares": {"O": 0.94, "Si": 0.0, "Hf": 0.06, "Li": 0.0, "Na": 0.0}, "lowest_empty_state_shares": {"O": 0.55, "Si": 0.06, "Hf": 0.25, "Li": 0.1, "Na": 0.04}, "threshold_shift_V": -0.718, "largest_force_left_eV_per_angstrom": 0.086, "dopants": {"Li": {"effective_coordination_number": 2.74, "oxygen_bond_angstrom": 1.933, "share_of_its_oxygens_on_Si": 0.56, "share_of_its_oxygens_on_Hf": 0.62}, "Na": {"effective_coordination_number": 3.21, "oxygen_bond_angstrom": 2.355, "share_of_its_oxygens_on_Si": 0.75, "share_of_its_oxygens_on_Hf": 0.25}}, "Si_O_Si_bridges": 44, "oxygens_on_one_Si": 8, "O_O_bonds": 0}, "structure_from_the_learned_potentials": {"cell_angstrom": [10.5, 10.5, 28.0], "elements": "O O O Si O O Si Si O O O O O O Si O O Si Si O O O Si O O Si Si Si Si O O O Si Si O O O O O O O O O Si O Si O O O O O O Si Si Si O Si O Si O Si O O Si O Si Si O O O O O O O Hf Hf O O O Hf O O O Hf O Hf Hf O O O O Hf O Hf O O Hf O Hf O Hf O O Hf O Hf O O O O O O Hf O O O O Hf Hf Hf O O O O O Hf O Hf O O O Hf Hf Hf O O Hf O Hf O O O O O Li Li Na Li O O O Li Na O Li Li", "tags": "010101000100110001111001111100000010100001110011001100111000000011110011212111122111122221111111211112222122122221112211222111121211211221221121111111111111", "positions_angstrom": [[1.491, 1.993, 8.915], [2.08, 4.25, 10.427], [9.067, 2.102, 5.409], [6.138, 9.481, 10.862], [9.126, 8.83, 7.567], [2.608, 5.93, 12.399], [10.117, 4.784, 8.291], [3.852, 3.66, 6.578], [1.049, 8.034, 7.633], [4.598, 7.517, 12.844], [8.272, 7.332, 5.566], [5.706, 0.946, 8.136], [7.601, 1.976, 9.994], [0.188, 10.266, 8.697], [5.2, 6.271, 7.192], [8.322, 10.027, 5.371], [3.523, 3.583, 8.138], [0.804, 0.784, 9.708], [1.686, 4.651, 11.997], [0.199, 5.31, 12.186], [8.715, 10.14, 14.494], [2.605, 4.09, 5.666], [10.39, 8.672, 8.569], [2.092, 0.002, 10.382], [8.251, 6.22, 11.604], [8.754, 2.048, 11.165], [9.58, 0.707, 13.708], [9.287, 5.085, 11.334], [1.323, 4.971, 6.04], [8.034, 4.657, 5.763], [4.728, 7.453, 6.187], [4.507, 6.543, 8.64], [7.152, 0.854, 8.887], [3.943, 8.838, 6.482], [3.002, 7.658, 10.494], [4.949, 4.838, 6.488], [10.012, 4.906, 9.852], [9.481, 3.463, 7.587], [6.614, 1.457, 5.69], [8.233, 0.871, 7.668], [0.058, 4.29, 5.301], [7.214, 10.011, 9.766], [1.897, 3.51, 13.085], [4.094, 7.933, 9.301], [1.112, 4.947, 7.668], [1.286, 8.006, 6.021], [0.356, 10.398, 12.973], [3.551, 2.198, 10.541], [4.82, 10.1, 6.056], [6.773, 6.34, 7.454], [10.198, 1.5, 10.636], [10.351, 7.925, 9.944], [9.26, 3.594, 5.97], [5.319, 1.043, 6.546], [2.649, 3.05, 9.427], [5.462, 8.23, 10.089], [3.404, 0.656, 11.057], [9.29, 6.03, 7.651], [9.034, 8.709, 5.942], [0.013, 8.662, 5.293], [8.076, 6.075, 6.57], [2.578, 8.879, 5.632], [1.52, 6.485, 5.543], [8.101, 0.973, 6.045], [4.868, 0.021, 10.966], [3.161, 7.425, 12.152], [1.879, 10.02, 13.353], [8.499, 1.138, 12.482], [3.565, 8.89, 8.062], [4.25, 2.17, 6.15], [2.976, 0.575, 12.634], [8.777, 3.576, 11.66], [6.882, 5.415, 22.001], [9.999, 3.391, 18.213], [4.17, 5.652, 22.101], [4.761, 8.853, 18.46], [8.742, 5.975, 17.404], [5.322, 5.537, 14.956], [6.698, 7.532, 18.205], [4.287, 1.749, 22.14], [8.194, 0.3, 22.143], [0.946, 10.33, 18.667], [6.994, 3.66, 18.762], [1.304, 8.525, 17.738], [5.209, 1.837, 16.719], [6.952, 7.342, 21.314], [1.388, 3.608, 20.532], [5.249, 7.365, 22.534], [10.468, 3.532, 22.12], [6.122, 0.053, 18.552], [6.853, 9.011, 12.181], [0.099, 5.158, 17.757], [0.282, 7.19, 18.93], [10.286, 1.46, 17.955], [8.276, 1.337, 19.681], [6.976, 3.829, 16.099], [9.545, 9.122, 21.936], [3.497, 9.733, 19.972], [3.225, 5.86, 17.556], [0.165, 4.457, 15.812], [6.948, 1.895, 17.843], [8.011, 8.1, 22.707], [8.298, 6.225, 20.17], [9.161, 5.152, 21.695], [5.678, 1.998, 20.707], [1.427, 3.059, 15.189], [2.701, 2.158, 21.059], [4.881, 5.439, 20.286], [8.585, 1.431, 16.888], [2.316, 5.064, 21.538], [2.965, 0.041, 22.3], [8.47, 9.055, 20.226], [6.372, 3.92, 20.553], [2.003, 4.684, 18.711], [9.78, 8.73, 17.213], [7.123, 7.374, 15.423], [10.244, 6.812, 22.18], [4.16, 8.978, 21.77], [4.817, 3.716, 15.797], [3.916, 0.418, 15.788], [4.618, 3.699, 22.615], [5.478, 0.059, 22.261], [8.006, 3.339, 21.599], [5.218, 9.719, 14.927], [1.536, 6.768, 16.66], [8.687, 7.694, 18.593], [1.286, 1.818, 16.714], [9.372, 1.844, 21.477], [2.922, 7.49, 18.851], [0.193, 0.394, 22.088], [4.527, 7.446, 16.721], [6.771, 5.795, 16.765], [6.814, 0.159, 20.635], [5.279, 7.623, 14.845], [4.993, 4.877, 17.486], [2.864, 7.392, 21.996], [1.674, 0.262, 20.567], [3.558, 2.264, 14.826], [1.28, 6.869, 20.789], [5.785, 8.813, 20.367], [0.388, 1.853, 20.01], [0.013, 5.121, 20.178], [0.822, 8.838, 20.903], [3.356, 9.78, 17.32], [6.606, 7.026, 11.857], [8.834, 3.1, 15.649], [9.096, 8.442, 11.703], [7.007, 10.101, 13.719], [10.198, 2.034, 14.411], [2.115, 8.484, 12.822], [2.885, 4.432, 16.017], [1.245, 6.768, 9.844], [0.708, 6.335, 14.556], [2.224, 10.124, 14.901], [3.335, 2.407, 13.029], [8.518, 8.91, 15.766]]}, "structure_after_r2SCAN": {"cell_angstrom": [10.5, 10.5, 28.0], "elements": "O O O Si O O Si Si O O O O O O Si O O Si Si O O O Si O O Si Si Si Si O O O Si Si O O O O O O O O O Si O Si O O O O O O Si Si Si O Si O Si O Si O O Si O Si Si O O O O O O O Hf Hf O O O Hf O O O Hf O Hf Hf O O O O Hf O Hf O O Hf O Hf O Hf O O Hf O Hf O O O O O O Hf O O O O Hf Hf Hf O O O O O Hf O Hf O O O Hf Hf Hf O O Hf O Hf O O O O O Li Li Na Li O O O Li Na O Li Li", "tags": "010101000100110001111001111100000010100001110011001100111000000011110011212111122111122221111111211112222122122221112211222111121211211221221121111111111111", "positions_angstrom": [[1.491, 1.993, 8.915], [2.092, 4.25, 10.391], [9.067, 2.102, 5.409], [6.158, 9.467, 10.842], [9.126, 8.83, 7.567], [2.63, 5.896, 12.372], [10.117, 4.784, 8.291], [3.852, 3.66, 6.578], [1.049, 8.034, 7.633], [4.648, 7.457, 12.777], [8.272, 7.332, 5.566], [5.706, 0.946, 8.136], [7.596, 1.979, 9.989], [0.184, 10.267, 8.68], [5.2, 6.271, 7.192], [8.322, 10.027, 5.371], [3.523, 3.583, 8.138], [0.81, 0.776, 9.696], [1.71, 4.618, 11.965], [0.228, 5.282, 12.168], [8.764, 10.041, 14.403], [2.605, 4.09, 5.666], [10.39, 8.672, 8.569], [2.112, -0.017, 10.326], [8.282, 6.214, 11.616], [8.76, 2.04, 11.152], [9.616, 0.638, 13.643], [9.306, 5.069, 11.341], [1.323, 4.971, 6.04], [8.034, 4.657, 5.763], [4.728, 7.453, 6.187], [4.507, 6.543, 8.64], [7.152, 0.854, 8.887], [3.943, 8.838, 6.482], [3.015, 7.648, 10.485], [4.949, 4.838, 6.488], [10.005, 4.897, 9.848], [9.481, 3.463, 7.587], [6.614, 1.457, 5.69], [8.233, 0.871, 7.668], [0.058, 4.29, 5.301], [7.235, 10.006, 9.752], [1.925, 3.449, 13.011], [4.098, 7.933, 9.294], [1.112, 4.947, 7.668], [1.286, 8.006, 6.021], [0.372, 10.325, 12.869], [3.563, 2.178, 10.513], [4.82, 10.1, 6.056], [6.773, 6.34, 7.454], [10.201, 1.504, 10.609], [10.352, 7.928, 9.944], [9.26, 3.594, 5.97], [5.319, 1.043, 6.546], [2.654, 3.039, 9.418], [5.476, 8.239, 10.045], [3.419, 0.63, 11.015], [9.29, 6.03, 7.651], [9.034, 8.709, 5.942], [0.013, 8.662, 5.293], [8.076, 6.075, 6.57], [2.578, 8.879, 5.632], [1.52, 6.485, 5.543], [8.101, 0.973, 6.045], [4.893, 0.016, 10.936], [3.195, 7.388, 12.132], [1.891, 9.987, 13.307], [8.512, 1.109, 12.451], [3.565, 8.89, 8.062], [4.25, 2.17, 6.15], [2.984, 0.536, 12.582], [8.78, 3.565, 11.652], [6.915, 5.331, 21.905], [10.03, 3.31, 18.105], [4.203, 5.568, 22.005], [4.804, 8.778, 18.383], [8.781, 5.903, 17.314], [5.372, 5.481, 14.872], [6.734, 7.444, 18.143], [4.32, 1.665, 22.045], [8.227, 0.216, 22.047], [0.993, 10.252, 18.567], [7.019, 3.572, 18.664], [1.342, 8.441, 17.656], [5.256, 1.772, 16.631], [6.985, 7.258, 21.219], [1.421, 3.524, 20.436], [5.282, 7.281, 22.438], [10.501, 3.448, 22.024], [6.148, -0.028, 18.455], [6.871, 8.977, 12.154], [0.126, 5.082, 17.671], [0.3, 7.11, 18.839], [10.318, 1.382, 17.869], [8.307, 1.253, 19.575], [7.018, 3.764, 15.999], [9.578, 9.038, 21.84], [3.535, 9.662, 19.876], [3.261, 5.774, 17.487], [0.214, 4.38, 15.727], [6.996, 1.801, 17.758], [8.044, 8.016, 22.612], [8.33, 6.141, 20.074], [9.193, 5.068, 21.599], [5.71, 1.914, 20.612], [1.486, 2.984, 15.136], [2.734, 2.074, 20.963], [4.914, 5.355, 20.19], [8.625, 1.352, 16.788], [2.349, 4.98, 21.442], [2.998, -0.043, 22.204], [8.502, 8.971, 20.13], [6.405, 3.836, 20.457], [2.035, 4.602, 18.626], [9.822, 8.657, 17.121], [7.168, 7.337, 15.361], [10.276, 6.728, 22.085], [4.193, 8.894, 21.674], [4.876, 3.654, 15.711], [3.956, 0.368, 15.728], [4.65, 3.615, 22.52], [5.511, -0.025, 22.165], [8.038, 3.255, 21.503], [5.233, 9.662, 14.849], [1.589, 6.695, 16.575], [8.725, 7.622, 18.5], [1.352, 1.768, 16.668], [9.405, 1.76, 21.382], [2.937, 7.409, 18.78], [0.226, 0.31, 21.992], [4.575, 7.36, 16.649], [6.811, 5.721, 16.689], [6.847, 0.075, 20.539], [5.326, 7.559, 14.796], [5.04, 4.808, 17.397], [2.896, 7.308, 21.9], [1.707, 0.178, 20.471], [3.608, 2.208, 14.738], [1.313, 6.785, 20.693], [5.818, 8.729, 20.272], [0.413, 1.772, 19.91], [0.039, 5.026, 20.076], [0.855, 8.754, 20.808], [3.406, 9.692, 17.224], [6.634, 7.006, 11.861], [8.883, 3.047, 15.575], [9.133, 8.429, 11.752], [7.017, 10.028, 13.726], [10.259, 1.946, 14.34], [2.164, 8.444, 12.814], [2.933, 4.366, 15.939], [1.246, 6.778, 9.88], [0.83, 6.229, 14.494], [2.212, 10.14, 14.852], [3.384, 2.376, 12.963], [8.607, 8.777, 15.656]]}, "run_times": ["melt and quench of 2 cells with the learned potential PET-MAD, 64 runs (156 atoms): 2,222 to 4,991 s each on 4 vCPUs (AMD EPYC, Intel Xeon).", "r²SCAN relaxation, 127 runs (156 atoms): 95 to 758 s each on 16 vCPUs (AMD EPYC, Intel Xeon).", "HSE06 single point, 4 runs (156 atoms): 324 to 595 s each on 16 vCPUs (AMD EPYC, Intel Xeon)."]}